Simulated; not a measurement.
{"formula": "SmBiW2O9", "space_group": "Pnma", "property": "Bader charges", "method": {"name": "r²SCAN, with Bader's analysis of the density", "program": "our DFT code", "known_error": "In our tests on ten compounds of lanthanides with 4f in the core, our DFT code's charge on the lanthanide was 0.03 to 0.08 e higher than VASP's, and no other element's differed by more."}, "notes": ["Sites are numbered by element in the order of the structure's list, and are given only where an element's atoms differ by 0.05 e or more.", "A Bader charge is not an oxidation state: in a salt it's usually smaller, and in an alloy it also counts how the atoms share the space.", "Our own script averages the atoms' charges, and gives any maximum of the density on a bond between two like atoms of a non-metal or metalloid to those atoms.", "The values leave out spin–orbit coupling.", "The remaining notes are on the crystal's structure and ground state.", "Sm is calculated as trivalent, with its 4f electrons held in the core, so their moment and levels are left out. Its PAW file is pslibrary's, regenerated with an added f projector that was set by agreement with VASP.", "Sm's empty 4f level may really lie below the conduction band, and narrow the gap.", "The gap in r²SCAN is usually too narrow, unless a real 4f level lies inside it.", "With spin–orbit coupling a gap in r²SCAN is usually too narrow, so it needn't be nearer the real one than the gap without.", "The ground state's values with spin–orbit coupling are our DFT code's without it, plus the changes that VASP finds in r²SCAN, since our DFT code can't add it with our PAW files that hold 4f electrons in the core."], "caution": "The crystal's structure or ground state is in some doubt; see the notes after the results.", "values": {"mean_charges_e": {"Sm": 2.33, "Bi": 1.99, "W": 3.07, "O": -1.16}, "charges_of_unlike_sites_e": {"O1": -1.11, "O2": -1.14, "O3": -1.13, "O4": -1.25, "O5": -1.11, "O6": -1.18}, "mean_basin_volumes_Å3": {"Sm": 15.0, "Bi": 20.3, "W": 9.7, "O": 14.4}}, "structure": {"cell": {"a": 32.444, "b": 5.67, "c": 4.005}, "sites": [["Sm", "4c", 0.167, 0.25, 0.2313], ["Bi", "4c", 0.0273, 0.25, 0.8032], ["W", "4c", 0.2938, 0.25, 0.2962], ["W", "4c", 0.422, 0.25, 0.7955], ["O", "4c", 0.24, 0.25, 0.2226], ["O", "4c", 0.2978, 0.25, 0.7402], ["O", "4c", 0.4277, 0.25, 0.2397], ["O", "8d", 0.0284, 0.5228, 0.2332], ["O", "8d", 0.1114, 0.5041, 0.2325], ["O", "8d", 0.1789, 0.0237, 0.7271]], "relaxed_in": "r²SCAN", "starting_structure": "a measured one from the Crystallography Open Database"}, "ground_state": {"method": "r²SCAN", "program": "our DFT code", "energy_above_hull_meV_per_atom": 4, "magnetic_order_without_4f_moments": "none"}, "notes_on_the_results": {"notes": ["The remaining notes are on the crystal's structure and ground state.", "The ground state's band edges weren't searched for again with spin–orbit coupling, so its gap with that may be too wide."]}, "run_times": {"this_property": ["Our DFT code, r²SCAN single point with Bader charges (52 atoms, 56 k-points): 46 s on 16 vCPUs (AMD EPYC)."]}}